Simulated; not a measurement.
{"formula": "Cd7ZnTe8", "space_group": "F-43m", "property": "surface energy and band edges", "of": {"face": "(1 1 0)", "terminations": ["Te, with Cd4Te2 at 0.10 Å beneath it as cut", "Cd3ZnTe4, with Te at 2.19 Å beneath it as cut"]}, "method": {"name": "r²SCAN+rVV10 on a slab, with HSE06 for the band edges that are marked so", "program": "dft", "known_error": "In our tests on ten faces, ionisation energies were on average 0.4 eV off in HSE06 and 0.8 in r²SCAN, and up to 1.1 and 1.7 too low (MgO), and seven faces' affinities 0.3 and 0.4 eV off on average, and up to 0.9 and 1.2; the surface energy is untested."}, "notes": ["The cut breaks 5.9 Cd–Te (2.80 to 2.83 Å) and 0.8 Zn–Te (2.68 Å) bonds per nm², for the two new faces together.", "The slab's two sides differ, so its energy and stress are their means, and any pair of numbers is in the order of the terminations.", "The slab is bare and stoichiometric. A learned potential (PET-OMat) chose its cut and starting positions, from which r²SCAN+rVV10 relaxed it, with its middle held. A reconstruction may have been missed.", "The remaining notes are on the crystal's structure and ground state.", "Without spin–orbit coupling, a narrow gap in r²SCAN+rVV10 of a compound of Sb, Te, Hg or Tl can be too wide as well as too narrow.", "With spin–orbit coupling a gap in r²SCAN+rVV10 is usually too narrow, so it needn't be nearer the real one than the gap without."], "caution": "The crystal's structure or ground state is in some doubt; see the notes after the results.", "values": {"mean_surface_energy_J_per_m2": 0.37, "ionisation_energy_eV": [5.49, 5.52], "electron_affinity_eV": [4.3, 4.33], "ionisation_energy_hse06_eV": [5.72, 5.75], "electron_affinity_hse06_eV": [4.11, 4.14], "mean_tensile_surface_stress_averaged_over_directions_N_per_m": 0.3, "outer_atoms_move_out_from_slab_middle_A": [{"Te": 0.09}, {"Cd": -0.56, "Zn": -0.69, "Te": {"least": 0.16, "greatest": 0.31}}]}, "structure": {"cell": {"a": 12.924}, "sites": [["Cd", "4a", 0, 0, 0], ["Cd", "24g", 0.0015, 0.25, 0.25], ["Zn", "4b", 0.5, 0.5, 0.5], ["Te", "16e", 0.3804, 0.3804, 0.3804], ["Te", "16e", 0.8749, 0.8749, 0.8749]], "relaxed_in": "r²SCAN+rVV10", "starting_structure": "an ordered model of a disordered alloy, made by putting other elements into a structure from the Materials Project or the Crystallography Open Database and relaxing it with the learned potential PET-OMat", "slab": {"atoms": 80, "thickness_A": 22.8, "surface_cell": {"a": 9.14, "b": 12.92, "gamma": 90.0}}}, "ground_state": {"method": "r²SCAN+rVV10", "program": "dft", "energy_above_hull_meV_per_atom": 7, "magnetic_order": "none"}, "notes_on_the_results": {"notes": ["The values leave out spin–orbit coupling, which takes the crystal's gap from 1.19 to 0.93 eV, and can move both band edges.", "Another cut of this face gives 0.46 J/m².", "The remaining notes are on the crystal's structure and ground state.", "The ground state's band edges weren't searched for again with spin–orbit coupling, so its gap with that may be too wide."]}, "run_times": {"this_property": ["The learned potential PET-OMat, first guess at the structure, which DFT may not use (16 atoms): 8 s on 4 vCPUs (AMD EPYC).", "The learned potential PET-OMat, screening and relaxations of candidate slabs, 4 runs (at most 128 atoms): from 57 s (1 face) to 3.3 min (7 faces) on 16 vCPUs, summing to 7.5 min.", "r²SCAN+rVV10 single point, 27 runs: from 14 s (16 atoms, 36 k-points) to 10 min (96 atoms, 20 k-points, cell with vacuum) on 16 vCPUs, summing to 70 min.", "r²SCAN+rVV10 single point, 5 runs: from 27 s (16 atoms, 36 k-points) to 62 s (16 atoms, 72 k-points) on 4 vCPUs (AMD EPYC), summing to 3.7 min.", "r²SCAN+rVV10 relaxation in a fixed cell, 10 runs (4 k-points, cell with vacuum): from 34 s (32 atoms, 6 steps) to 4.4 min (96 atoms, 6 steps) on 16 vCPUs (AMD EPYC), summing to 22 min.", "r²SCAN+rVV10 single point with band energies, 5 runs (cell with vacuum): from 42 s (48 atoms, 9 k-points, bands at 8 k-points) to 9.1 min (96 atoms, 6 k-points, bands at 14 k-points) on 16 vCPUs, summing to 28 min.", "r²SCAN+rVV10 single point with band energies, 2 runs (16 atoms, bands at 1 k-point): 10 s (16 k-points) and 14 s (3×3×3 k-mesh) on 4 vCPUs (AMD EPYC).", "HSE06 single point (16 atoms, 3×3×3 k-mesh): 25 s on 16 vCPUs (AMD EPYC).", "HSE06 single point, 3 runs (cell with vacuum): from 22 min (32 atoms, 4 k-points) to 45 min (48 atoms, 2 k-points) on 16 vCPUs (AMD EPYC), summing to 91 min.", "HSE06 single point, 2 runs (64 atoms, 4 k-points, cell with vacuum): 2.0 to 4.0 h each on 32 vCPUs.", "Together these used 252 vCPU-hours.", "These runs were for 8 cuts of its faces together."]}}